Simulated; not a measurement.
{"material": "PdGe on β-Ga₂O₃(001)", "family": "contacts to zinc oxide and gallium oxide", "design": {"semiconductor": "beta-Ga2O3", "face": "(001)", "contact": "PdGe"}, "name": "PdGe on β-Ga₂O₃(001)", "semiconductor": "beta-Ga2O3", "semiconductor_face": "(001)", "contact": "PdGe", "contact_structure": "MnP type", "contact_space_group": "Pnma", "spin": "none, so any magnetic order is left out", "terminating_element": null, "segregated_element": null, "method": "Periodic cells of alternating semiconductor and contact, each with two interfaces and its own orientation of the contact, which takes the strain. The learned potential PET-MAD chose each cell's endings and arrangement. The DFT code then relaxed all but the semiconductor's middle in r²SCAN (PAW, 480 eV). A barrier joins r²SCAN's Fermi level to the bulk's HSE06 band edges through the electrostatic potential in that middle. It and the interface energy are means of the cell's two interfaces. The interface energy is against the bulk semiconductor and the strained contact, whose strain energy is the learned potential's, at the chemical potentials given, which are in the middle of any range that is left free, and against the pure element for any added atoms. That with no reservoir has each cell at the potentials that favour it least, of those that the two crystals allow. A relaxation has settled once its forces are under 0.12 eV/Å and the next step promises under 0.03 eV, or once they are under 0.35 eV/Å and two steps have gained under 0.03 eV.", "check_against_measurements": {"summary": "This method failed its comparison with measurements on such contacts. Against published electron barriers of 28 contacts on ZnO and β-Ga₂O₃, it was 0.57 eV off (root mean square), and 0.28 eV too low on average. The difference between two contacts was 0.75 eV off, which is worse than the 0.25 eV of predicting none, as it makes barriers vary with the metal far more than measured ones do. Compounds and interface energies are unchecked. That comparison came before the search was made to favour stoichiometric faces, and a rerun of most of its cases was still worse than predicting none. The calculated gaps of ZnO and β-Ga₂O₃ are only 2.50 and 4.19 eV, against a measured 3.35 (as quoted in Allen's thesis, University of Canterbury, 2008) and 4.88 (as quoted by Mock et al., Physical Review B 96, 245205, 2017), so hole barriers are probably too low. So these values are this method's, and aren't known to be a real contact's.", "properties": {}}, "notes": ["every interface is clean and at 0 K; the search lets the outer 3 to 4 Å of each crystal mix, which for a reactive metal can take up most or all of the contact, as that may be only 11 Å thick", "the search is short and can miss the lowest arrangement, and the barriers have no image lowering or band bending", "the k-mesh is shifted to leave out the zone's centre, so states at a band's very edge aren't sampled; a negative barrier means that the Fermi level lies in the band, and its size is rough", "in choosing the cells, any more or less O than a stoichiometric face has was priced at whichever end of the semiconductor's range of chemical potentials favours it least"], "caution": "Some of these results are doubtful; see the notes after them.", "electron_barrier_eV": 1.04, "hole_barrier_eV": 3.14, "hse06_band_gap_eV": 4.19, "interface_energy_J_per_m2": 1.47, "interface_energy_with_no_reservoir_J_per_m2": 1.49, "values_are": "means over the cells", "cells_without_a_result": 0, "barrier_standard_error_eV": 0.25, "barrier_standard_error_is": "from these cells' scatter", "chemical_potentials_against_the_elements_eV": {"Ga": -2.61, "O": -1.74, "Pd": -0.42, "Ge": -0.42}, "cells": [{"contact_face": "(010)", "contact_strains_percent": [5.2, -2.5], "area_angstrom2": 74.5, "formula": "Ga64Ge32O96Pd32", "electron_barrier_eV": 0.79, "hole_barrier_eV": 3.4, "interface_energy_J_per_m2": 1.33, "k_mesh": [4, 2, 1], "largest_force_eV_per_angstrom": 0.17, "relaxation_settled": true, "thickest_mixed_layer_angstrom": 0.0, "contact_atoms": 64, "contact_atoms_over_3.6_angstrom_from_the_semiconductors": 40, "structure_from_the_learned_potential": {"lattice_angstrom": [[-6.077, 0.0, 0.0], [0.0, -12.256, 0.0], [-2.144, 5.714, 36.899]], "species": ["Ge", "Ge", "Ge", "Pd", "Ge", "Pd", "Pd", "Pd", "Pd", "Pd", "Pd", "Pd", "Ge", "Ge", "Ge", "Ge", "O", "O", "O", "O", "Ga", "Ga", "Ga", "Ga", "O", "O", "O", "O", "Ga", "Ga", "Ga", "Ga", "O", "O", "O", "O", "O", "O", "O", "O", "Ga", "Ga", "Ga", "Ga", "O", "O", "O", "O", "Ga", "Ga", "Ga", "Ga", "O", "O", "O", "O", "O", "O", "O", "O", "Ga", "Ga", "Ga", "Ga", "O", "O", "O", "O", "Ga", "Ga", "Ga", "Ga", "O", "O", "O", "O", "O", "O", "O", "O", "Ga", "Ga", "Ga", "Ga", "O", "O", "O", "O", "Ga", "Ga", "Ga", "Ga", "O", "O", "O", "O", "O", "O", "O", "O", "Ga", "Ga", "Ga", "Ga", "O", "O", "O", "O", "Ga", "Ga", "Ga", "Ga", "O", "O", "O", "O", "O", "O", "O", "O", "Ga", "Ga", "Ga", "Ga", "O", "O", "O", "O", "Ga", "Ga", "Ga", "Ga", "O", "O", "O", "O", "O", "O", "O", "O", "Ga", "Ga", "Ga", "Ga", "O", "O", "O", "O", "Ga", "Ga", "Ga", "Ga", "O", "O", "O", "O", "O", "O", "O", "O", "Ga", "Ga", "Ga", "Ga", "O", "O", "O", "O", "Ga", "Ga", "Ga", "Ga", "O", "O", "O", "O", "Ge", "Ge", "Ge", "Ge", "Pd", "Pd", "Pd", "Pd", "Pd", "Pd", "Pd", "Ge", "Pd", "Ge", "Ge", "Ge", "Pd", "Pd", "Pd", "Pd", "Ge", "Ge", "Ge", "Ge", "Pd", "Pd", "Ge", "Ge", "Ge", "Ge", "Pd", "Pd", "Pd", "Pd", "Pd", "Pd", "Ge", "Ge", "Ge", "Ge", "Pd", "Pd", "Ge", "Ge", "Ge", "Ge", "Pd", "Pd"], "cartesian_positions_angstrom": [[-1.539, -1.527, -14.152], [-4.688, -3.827, -14.117], [-1.679, -7.745, -14.105], [-3.626, -6.102, -14.14], [-4.575, -9.848, -13.966], [-0.579, -5.442, -14.058], [-3.459, -12.18, -14.012], [-0.305, -11.569, -14.037], [-3.262, -2.445, -12.604], [-0.331, -2.952, -12.552], [-0.479, -9.116, -12.482], [-3.463, -8.341, -12.336], [-2.4, -4.784, -12.374], [-2.022, -11.053, -12.312], [-5.487, -6.842, -12.31], [-5.077, -0.761, -12.265], [-2.812, -5.784, -10.85], [-1.699, -11.995, -10.761], [-5.873, -5.981, -10.734], [-4.743, -12.112, -10.702], [-1.628, -8.88, -10.224], [-2.974, -2.764, -10.183], [-4.578, -8.92, -10.178], [-6.024, -2.77, -10.122], [-0.064, -9.87, -9.822], [-4.498, -3.759, -9.776], [-1.453, -3.764, -9.727], [-3.096, -9.937, -9.695], [-4.438, -5.646, -9.483], [-1.414, -5.674, -9.488], [-0.114, -11.767, -9.465], [-3.142, -11.827, -9.451], [-1.512, -7.552, -8.906], [-4.51, -7.553, -8.878], [-3.056, -1.439, -8.859], [-0.04, -1.417, -8.848], [-2.998, -5.5, -8.126], [-6.043, -5.503, -8.135], [-4.603, -11.635, -8.108], [-1.547, -11.632, -8.1], [-3.024, -7.407, -7.426], [-6.051, -7.397, -7.424], [-1.536, -1.28, -7.406], [-4.582, -1.273, -7.401], [-6.06, -9.3, -7.132], [-4.577, -3.177, -7.108], [-1.534, -3.18, -7.087], [-3.024, -9.3, -7.08], [-0.014, -4.178, -6.787], [-1.504, -10.286, -6.785], [-4.546, -10.293, -6.786], [-3.055, -4.17, -6.786], [-4.541, -7.033, -6.277], [-3.053, -0.91, -6.275], [-1.506, -7.043, -6.29], [-0.016, -0.911, -6.268], [-4.558, -10.778, -5.032], [-3.041, -4.663, -5.032], [-1.515, -10.78, -5.031], [-0.002, -4.657, -5.031], [-4.557, -7.505, -4.484], [-3.038, -1.377, -4.484], [-1.519, -7.505, -4.484], [0.0, -1.377, -4.484], [-4.557, -2.371, -4.196], [-3.038, -8.498, -4.196], [-1.519, -2.371, -4.196], [0.0, -8.498, -4.196], [-4.557, -4.28, -3.866], [-3.038, -10.408, -3.866], [-1.519, -4.28, -3.866], [0.0, -10.408, -3.866], [-4.557, -6.171, -3.178], [-3.038, -0.043, -3.178], [-1.519, -6.171, -3.178], [0.0, -0.043, -3.178], [-4.557, -10.242, -2.462], [-3.038, -4.115, -2.462], [-1.519, -10.242, -2.462], [0.0, -4.115, -2.462], [-4.557, -12.133, -1.775], [-3.038, -6.005, -1.775], [-1.519, -12.133, -1.775], [0.0, -6.005, -1.775], [-4.557, -1.787, -1.445], [-3.038, -7.915, -1.445], [-1.519, -1.787, -1.445], [0.0, -7.915, -1.445], [-4.557, -8.908, -1.156], [-3.038, -2.78, -1.156], [-1.519, -8.908, -1.156], [0.0, -2.78, -1.156], [-4.557, -5.652, -0.616], [-3.038, -11.78, -0.616], [-1.519, -5.652, -0.616], [0.0, -11.78, -0.616], [-4.557, -9.376, 0.616], [-3.038, -3.248, 0.616], [-1.519, -9.376, 0.616], [0.0, -3.248, 0.616], [-4.557, -6.119, 1.156], [-3.038, -12.247, 1.156], [-1.519, -6.119, 1.156], [0.0, -12.247, 1.156], [-4.557, -0.985, 1.445], [-3.038, -7.113, 1.445], [-1.519, -0.985, 1.445], [0.0, -7.113, 1.445], [-4.557, -2.894, 1.775], [-3.038, -9.022, 1.775], [-1.519, -2.894, 1.775], [0.0, -9.022, 1.775], [-4.557, -4.785, 2.462], [-3.038, -10.913, 2.462], [-1.519, -4.785, 2.462], [0.0, -10.913, 2.462], [-4.557, -8.857, 3.178], [-3.038, -2.729, 3.178], [-1.519, -8.857, 3.178], [0.0, -2.729, 3.178], [-4.557, -10.747, 3.866], [-3.038, -4.619, 3.866], [-1.519, -10.747, 3.866], [0.0, -4.619, 3.866], [-4.557, -0.401, 4.196], [-3.038, -6.529, 4.196], [-1.519, -0.401, 4.196], [0.0, -6.529, 4.196], [-4.557, -7.522, 4.484], [-3.038, -1.394, 4.484], [-1.519, -7.522, 4.484], [0.0, -1.394, 4.484], [-4.557, -4.239, 5.029], [-3.036, -10.361, 5.031], [-1.524, -4.236, 5.028], [0.004, -10.356, 5.032], [-4.573, -7.997, 6.276], [-3.023, -1.859, 6.267], [-1.533, -7.981, 6.289], [0.014, -1.861, 6.276], [-4.568, -4.722, 6.783], [-1.532, -4.726, 6.782], [-3.023, -10.836, 6.787], [-6.058, -10.843, 6.787], [-0.014, -5.717, 7.062], [-1.502, -11.834, 7.081], [-4.537, -11.837, 7.102], [-3.054, -5.712, 7.121], [-4.533, -1.488, 7.395], [-1.505, -1.479, 7.4], [-0.014, -7.609, 7.417], [-3.065, -7.615, 7.417], [-1.487, -3.376, 8.097], [-4.513, -3.376, 8.106], [-3.082, -9.501, 8.128], [-0.035, -9.506, 8.126], [-2.998, -1.372, 8.851], [-6.06, -1.357, 8.856], [-4.605, -7.503, 8.872], [-1.526, -7.496, 8.905], [-5.971, -3.218, 9.457], [-2.919, -3.275, 9.466], [-1.634, -9.37, 9.484], [-4.68, -9.398, 9.49], [-6.015, -5.111, 9.689], [-1.584, -11.28, 9.732], [-4.619, -11.286, 9.775], [-2.973, -5.173, 9.824], [-3.092, -0.013, 10.117], [-4.535, -6.126, 10.169], [-0.063, -0.024, 10.176], [-1.408, -6.161, 10.218], [-4.365, -2.925, 10.701], [-3.246, -9.045, 10.737], [-1.333, -3.047, 10.769], [-0.235, -9.256, 10.838], [-4.028, -2.005, 12.255], [-3.646, -8.168, 12.3], [-0.995, -3.99, 12.319], [-0.64, -10.242, 12.37], [-5.673, -6.635, 12.335], [-2.57, -5.903, 12.479], [-2.71, -12.062, 12.544], [-5.845, -0.322, 12.596], [-2.719, -3.441, 14.026], [-5.645, -2.829, 14.015], [-2.461, -9.569, 14.043], [-4.526, -5.159, 13.976], [-5.491, -8.906, 14.118], [-1.364, -7.27, 14.101], [-4.424, -11.183, 14.106], [-1.488, -1.224, 14.144], [-2.606, -11.948, 15.789], [-2.6, -5.818, 15.784], [-5.659, -0.422, 15.734], [-5.597, -6.536, 15.79], [-3.675, -8.18, 15.832], [-3.78, -2.07, 15.839], [-0.686, -10.302, 15.845], [-0.713, -4.186, 15.819], [-2.581, -9.624, 17.568], [-2.587, -3.486, 17.565], [-1.47, -1.114, 17.565], [-1.441, -7.24, 17.561], [-4.509, -11.258, 17.552], [-4.494, -5.109, 17.551], [-5.602, -8.871, 17.551], [-5.648, -2.744, 17.573], [-2.604, -11.928, 19.319], [-2.595, -5.812, 19.324], [-5.657, -0.427, 19.342], [-5.608, -6.552, 19.317], [-3.714, -8.185, 19.32], [-3.739, -2.065, 19.33], [-0.674, -10.284, 19.336], [-0.689, -4.19, 19.339], [-2.574, -9.6, 21.098], [-2.583, -3.482, 21.111], [-1.514, -1.124, 21.058], [-1.396, -7.227, 21.049], [-4.492, -11.24, 21.045], [-4.47, -5.113, 21.074], [-5.592, -8.869, 21.157], [-5.664, -2.76, 21.098]]}, "structure_relaxed_in_r2scan": {"lattice_angstrom": [[-6.077, 0.0, 0.0], [0.0, -12.256, 0.0], [-2.128, 5.807, 36.797]], "species": ["Ge", "Ge", "Ge", "Pd", "Ge", "Pd", "Pd", "Pd", "Pd", "Pd", "Pd", "Pd", "Ge", "Ge", "Ge", "Ge", "O", "O", "O", "O", "Ga", "Ga", "Ga", "Ga", "O", "O", "O", "O", "Ga", "Ga", "Ga", "Ga", "O", "O", "O", "O", "O", "O", "O", "O", "Ga", "Ga", "Ga", "Ga", "O", "O", "O", "O", "Ga", "Ga", "Ga", "Ga", "O", "O", "O", "O", "O", "O", "O", "O", "Ga", "Ga", "Ga", "Ga", "O", "O", "O", "O", "Ga", "Ga", "Ga", "Ga", "O", "O", "O", "O", "O", "O", "O", "O", "Ga", "Ga", "Ga", "Ga", "O", "O", "O", "O", "Ga", "Ga", "Ga", "Ga", "O", "O", "O", "O", "O", "O", "O", "O", "Ga", "Ga", "Ga", "Ga", "O", "O", "O", "O", "Ga", "Ga", "Ga", "Ga", "O", "O", "O", "O", "O", "O", "O", "O", "Ga", "Ga", "Ga", "Ga", "O", "O", "O", "O", "Ga", "Ga", "Ga", "Ga", "O", "O", "O", "O", "O", "O", "O", "O", "Ga", "Ga", "Ga", "Ga", "O", "O", "O", "O", "Ga", "Ga", "Ga", "Ga", "O", "O", "O", "O", "O", "O", "O", "O", "Ga", "Ga", "Ga", "Ga", "O", "O", "O", "O", "Ga", "Ga", "Ga", "Ga", "O", "O", "O", "O", "Ge", "Ge", "Ge", "Ge", "Pd", "Pd", "Pd", "Pd", "Pd", "Pd", "Pd", "Ge", "Pd", "Ge", "Ge", "Ge", "Pd", "Pd", "Pd", "Pd", "Ge", "Ge", "Ge", "Ge", "Pd", "Pd", "Ge", "Ge", "Ge", "Ge", "Pd", "Pd", "Pd", "Pd", "Pd", "Pd", "Ge", "Ge", "Ge", "Ge", "Pd", "Pd", "Ge", "Ge", "Ge", "Ge", "Pd", "Pd"], "cartesian_positions_angstrom": [[-1.578, -1.567, -14.165], [-4.724, -3.907, -14.108], [-1.668, -7.75, -14.063], [-3.62, -6.185, -14.09], [-4.59, -9.956, -13.977], [-0.588, -5.441, -13.976], [-3.457, -12.268, -13.991], [-0.323, -11.605, -13.985], [-3.318, -2.518, -12.599], [-0.338, -2.92, -12.521], [-0.423, -9.1, -12.45], [-3.442, -8.495, -12.346], [-2.422, -4.829, -12.355], [-2.042, -11.027, -12.32], [-5.42, -6.844, -12.291], [-5.075, -0.751, -12.249], [-2.795, -5.756, -10.775], [-1.739, -11.937, -10.727], [-5.834, -5.995, -10.704], [-4.776, -12.103, -10.678], [-1.662, -8.862, -10.224], [-2.942, -2.75, -10.19], [-4.608, -8.905, -10.172], [-5.989, -2.749, -10.109], [-0.093, -9.842, -9.777], [-4.472, -3.728, -9.731], [-1.415, -3.742, -9.713], [-3.13, -9.902, -9.639], [-4.403, -5.623, -9.486], [-1.364, -5.655, -9.487], [-0.149, -11.734, -9.474], [-3.177, -11.796, -9.451], [-1.501, -7.526, -8.881], [-4.502, -7.531, -8.844], [-3.054, -1.416, -8.842], [-0.055, -1.393, -8.829], [-2.991, -5.496, -8.102], [-6.028, -5.504, -8.099], [-4.619, -11.632, -8.08], [-1.555, -11.63, -8.078], [-3.011, -7.392, -7.424], [-6.04, -7.393, -7.427], [-1.545, -1.264, -7.406], [-4.592, -1.261, -7.408], [-6.056, -9.292, -7.086], [-4.578, -3.163, -7.069], [-1.537, -3.164, -7.062], [-3.021, -9.28, -7.025], [-0.018, -4.162, -6.792], [-1.503, -10.276, -6.788], [-4.538, -10.281, -6.788], [-3.056, -4.156, -6.795], [-4.536, -7.034, -6.261], [-3.064, -0.915, -6.26], [-1.492, -7.042, -6.269], [-0.022, -0.91, -6.253], [-4.557, -10.768, -5.022], [-3.041, -4.637, -5.027], [-1.514, -10.766, -5.022], [-0.003, -4.639, -5.024], [-4.557, -7.505, -4.484], [-3.038, -1.377, -4.484], [-1.519, -7.505, -4.484], [0.0, -1.377, -4.484], [-4.557, -2.371, -4.196], [-3.038, -8.498, -4.196], [-1.519, -2.371, -4.196], [0.0, -8.498, -4.196], [-4.557, -4.28, -3.866], [-3.038, -10.408, -3.866], [-1.519, -4.28, -3.866], [0.0, -10.408, -3.866], [-4.557, -6.171, -3.178], [-3.038, -0.043, -3.178], [-1.519, -6.171, -3.178], [0.0, -0.043, -3.178], [-4.557, -10.242, -2.462], [-3.038, -4.115, -2.462], [-1.519, -10.242, -2.462], [0.0, -4.115, -2.462], [-4.557, -12.133, -1.775], [-3.038, -6.005, -1.775], [-1.519, -12.133, -1.775], [0.0, -6.005, -1.775], [-4.557, -1.787, -1.445], [-3.038, -7.915, -1.445], [-1.519, -1.787, -1.445], [0.0, -7.915, -1.445], [-4.557, -8.908, -1.156], [-3.038, -2.78, -1.156], [-1.519, -8.908, -1.156], [0.0, -2.78, -1.156], [-4.557, -5.652, -0.616], [-3.038, -11.78, -0.616], [-1.519, -5.652, -0.616], [0.0, -11.78, -0.616], [-4.557, -9.376, 0.616], [-3.038, -3.248, 0.616], [-1.519, -9.376, 0.616], [0.0, -3.248, 0.616], [-4.557, -6.119, 1.156], [-3.038, -12.247, 1.156], [-1.519, -6.119, 1.156], [0.0, -12.247, 1.156], [-4.557, -0.985, 1.445], [-3.038, -7.113, 1.445], [-1.519, -0.985, 1.445], [0.0, -7.113, 1.445], [-4.557, -2.894, 1.775], [-3.038, -9.022, 1.775], [-1.519, -2.894, 1.775], [0.0, -9.022, 1.775], [-4.557, -4.785, 2.462], [-3.038, -10.913, 2.462], [-1.519, -4.785, 2.462], [0.0, -10.913, 2.462], [-4.557, -8.857, 3.178], [-3.038, -2.729, 3.178], [-1.519, -8.857, 3.178], [0.0, -2.729, 3.178], [-4.557, -10.747, 3.866], [-3.038, -4.619, 3.866], [-1.519, -10.747, 3.866], [0.0, -4.619, 3.866], [-4.557, -0.401, 4.196], [-3.038, -6.529, 4.196], [-1.519, -0.401, 4.196], [0.0, -6.529, 4.196], [-4.557, -7.522, 4.484], [-3.038, -1.394, 4.484], [-1.519, -7.522, 4.484], [0.0, -1.394, 4.484], [-4.558, -4.26, 5.022], [-3.036, -10.387, 5.024], [-1.524, -4.261, 5.022], [0.003, -10.388, 5.024], [-4.582, -7.996, 6.258], [-3.014, -1.866, 6.252], [-1.544, -7.986, 6.269], [0.024, -1.86, 6.258], [-4.577, -4.747, 6.788], [-1.535, -4.753, 6.787], [-3.02, -10.863, 6.792], [-6.059, -10.872, 6.792], [-0.017, -5.749, 7.021], [-1.502, -11.862, 7.06], [-4.536, -11.862, 7.067], [-3.058, -5.735, 7.085], [-4.523, -1.509, 7.401], [-1.492, -1.507, 7.406], [-0.026, -7.636, 7.425], [-3.077, -7.635, 7.423], [-1.487, -3.397, 8.075], [-4.493, -3.39, 8.077], [-3.083, -9.523, 8.103], [-0.049, -9.534, 8.097], [-2.988, -1.388, 8.824], [-6.055, -1.36, 8.839], [-4.61, -7.501, 8.843], [-1.544, -7.505, 8.876], [-5.938, -3.235, 9.447], [-2.89, -3.299, 9.473], [-1.67, -9.375, 9.488], [-4.715, -9.408, 9.482], [-5.986, -5.128, 9.64], [-1.625, -11.289, 9.711], [-4.641, -11.303, 9.728], [-2.944, -5.19, 9.774], [-3.126, -0.03, 10.105], [-4.508, -6.126, 10.17], [-0.097, -0.025, 10.185], [-1.377, -6.172, 10.221], [-4.342, -2.928, 10.674], [-3.282, -9.036, 10.697], [-1.298, -3.098, 10.724], [-0.241, -9.273, 10.779], [-4.041, -2.028, 12.246], [-3.696, -8.191, 12.286], [-0.998, -4.007, 12.316], [-0.617, -10.205, 12.352], [-5.674, -6.54, 12.342], [-2.615, -5.936, 12.448], [-2.702, -12.117, 12.518], [-5.799, -0.26, 12.596], [-2.716, -3.432, 13.982], [-5.659, -2.769, 13.988], [-2.452, -9.595, 13.973], [-4.525, -5.081, 13.976], [-5.496, -8.851, 14.088], [-1.371, -7.285, 14.061], [-4.392, -11.13, 14.106], [-1.462, -1.214, 14.162], [-2.598, -11.938, 15.806], [-2.608, -5.805, 15.743], [-5.646, -0.377, 15.715], [-5.612, -6.497, 15.759], [-3.651, -8.163, 15.794], [-3.782, -2.054, 15.811], [-0.695, -10.271, 15.812], [-0.716, -4.153, 15.8], [-2.557, -9.567, 17.592], [-2.571, -3.439, 17.552], [-1.42, -1.106, 17.525], [-1.424, -7.211, 17.5], [-4.494, -11.223, 17.507], [-4.465, -5.08, 17.491], [-5.589, -8.859, 17.52], [-5.614, -2.735, 17.568], [-2.61, -11.92, 19.203], [-2.596, -5.79, 19.244], [-5.654, -0.373, 19.275], [-5.63, -6.496, 19.229], [-3.747, -8.125, 19.27], [-3.744, -2.02, 19.298], [-0.672, -10.264, 19.289], [-0.701, -4.15, 19.306], [-2.569, -9.549, 20.989], [-2.559, -3.425, 21.055], [-1.516, -1.068, 21.0], [-1.386, -7.177, 20.984], [-4.473, -11.215, 20.982], [-4.45, -5.076, 20.995], [-5.597, -8.853, 21.081], [-5.63, -2.733, 21.039]]}}, {"contact_face": "(010)", "contact_strains_percent": [6.1, -3.3], "area_angstrom2": 74.5, "formula": "Ga64Ge32O96Pd33", "electron_barrier_eV": 1.3, "hole_barrier_eV": 2.89, "interface_energy_J_per_m2": 1.6, "rough_electron_barriers_at_the_semiconductors_upper_and_lower_faces_from_the_field_in_its_middle_eV": [1.16, 1.43], "k_mesh": [4, 2, 1], "largest_force_eV_per_angstrom": 0.1, "relaxation_settled": true, "thickest_mixed_layer_angstrom": 0.0, "contact_atoms": 65, "contact_atoms_over_3.6_angstrom_from_the_semiconductors": 47, "structure_from_the_learned_potential": {"lattice_angstrom": [[-6.077, 0.0, 0.0], [0.0, -12.256, 0.0], [-1.095, 0.592, 37.274]], "species": ["Ge", "Ge", "Pd", "Ge", "Pd", "Ge", "Pd", "Pd", "Pd", "Ge", "Pd", "Pd", "Pd", "Ge", "Ge", "Ge", "Pd", "O", "O", "O", "O", "Ga", "Ga", "Ga", "Ga", "O", "O", "O", "O", "Ga", "Ga", "Ga", "Ga", "O", "O", "O", "O", "O", "O", "O", "O", "Ga", "Ga", "Ga", "Ga", "O", "O", "O", "O", "Ga", "Ga", "Ga", "Ga", "O", "O", "O", "O", "O", "O", "O", "O", "Ga", "Ga", "Ga", "Ga", "O", "O", "O", "O", "Ga", "Ga", "Ga", "Ga", "O", "O", "O", "O", "O", "O", "O", "O", "Ga", "Ga", "Ga", "Ga", "O", "O", "O", "O", "Ga", "Ga", "Ga", "Ga", "O", "O", "O", "O", "O", "O", "O", "O", "Ga", "Ga", "Ga", "Ga", "O", "O", "O", "O", "Ga", "Ga", "Ga", "Ga", "O", "O", "O", "O", "O", "O", "O", "O", "Ga", "Ga", "Ga", "Ga", "O", "O", "O", "O", "Ga", "Ga", "Ga", "Ga", "O", "O", "O", "O", "O", "O", "O", "O", "Ga", "Ga", "Ga", "Ga", "O", "O", "O", "O", "Ga", "Ga", "Ga", "Ga", "O", "O", "O", "O", "O", "O", "O", "O", "Ga", "Ga", "Ga", "Ga", "O", "O", "O", "O", "Ga", "Ga", "Ga", "Ga", "O", "O", "O", "O", "Ge", "Ge", "Ge", "Pd", "Ge", "Pd", "Pd", "Pd", "Pd", "Pd", "Ge", "Pd", "Ge", "Ge", "Ge", "Pd", "Pd", "Pd", "Pd", "Pd", "Ge", "Ge", "Ge", "Ge", "Ge", "Ge", "Ge", "Ge", "Pd", "Pd", "Pd", "Pd", "Pd", "Pd", "Pd", "Pd", "Ge", "Ge", "Ge", "Ge", "Ge", "Ge", "Ge", "Ge", "Pd", "Pd", "Pd", "Pd"], "cartesian_positions_angstrom": [[-2.282, -7.116, -14.333], [-0.115, -10.393, -14.4], [-4.522, -8.466, -14.441], [-0.129, -4.075, -14.315], [-4.468, -2.167, -14.442], [-2.134, -1.092, -14.306], [-3.846, -11.51, -14.316], [-3.983, -5.144, -14.191], [-1.632, -5.192, -12.802], [-3.018, -9.733, -12.824], [-0.812, -8.52, -12.805], [-1.379, -11.584, -12.698], [-0.613, -2.265, -12.667], [-3.04, -3.117, -12.602], [-5.156, -0.34, -12.439], [-5.576, -6.454, -12.339], [-3.391, -7.526, -11.94], [-4.604, -12.179, -10.764], [-1.532, -12.174, -10.642], [-3.015, -5.881, -10.64], [-5.981, -5.967, -10.628], [-1.527, -8.833, -10.269], [-0.059, -2.734, -10.236], [-3.067, -2.805, -10.136], [-4.507, -8.848, -10.125], [-6.05, -9.849, -10.03], [-3.015, -9.928, -9.904], [-4.628, -3.726, -9.806], [-1.527, -3.768, -9.761], [-3.028, -11.832, -9.546], [-0.049, -11.791, -9.505], [-1.511, -5.669, -9.463], [-4.503, -5.609, -9.417], [-3.066, -1.445, -8.854], [-1.505, -7.574, -8.868], [-0.007, -1.44, -8.845], [-4.544, -7.556, -8.786], [-4.569, -11.624, -8.188], [-1.518, -11.635, -8.097], [-0.003, -5.517, -8.09], [-3.03, -5.506, -8.052], [-4.571, -1.289, -7.441], [-1.516, -1.269, -7.414], [-6.07, -7.423, -7.413], [-3.04, -7.418, -7.393], [-6.071, -9.339, -7.162], [-3.043, -9.33, -7.133], [-4.559, -3.188, -7.086], [-1.52, -3.168, -7.072], [-4.557, -10.329, -6.815], [-1.52, -10.302, -6.794], [-0.005, -4.17, -6.79], [-3.035, -4.154, -6.763], [-4.562, -7.051, -6.257], [-3.051, -0.909, -6.277], [-1.513, -7.075, -6.274], [0.007, -0.899, -6.267], [-4.558, -10.771, -5.041], [-3.037, -4.66, -5.014], [-1.519, -10.768, -5.029], [-0.002, -4.653, -5.027], [-4.557, -7.505, -4.484], [-3.038, -1.377, -4.484], [-1.519, -7.505, -4.484], [0.0, -1.377, -4.484], [-4.557, -2.371, -4.196], [-3.038, -8.498, -4.196], [-1.519, -2.371, -4.196], [0.0, -8.498, -4.196], [-4.557, -4.28, -3.866], [-3.038, -10.408, -3.866], [-1.519, -4.28, -3.866], [0.0, -10.408, -3.866], [-4.557, -6.171, -3.178], [-3.038, -0.043, -3.178], [-1.519, -6.171, -3.178], [0.0, -0.043, -3.178], [-4.557, -10.242, -2.462], [-3.038, -4.115, -2.462], [-1.519, -10.242, -2.462], [0.0, -4.115, -2.462], [-4.557, -12.133, -1.775], [-3.038, -6.005, -1.775], [-1.519, -12.133, -1.775], [0.0, -6.005, -1.775], [-4.557, -1.787, -1.445], [-3.038, -7.915, -1.445], [-1.519, -1.787, -1.445], [0.0, -7.915, -1.445], [-4.557, -8.908, -1.156], [-3.038, -2.78, -1.156], [-1.519, -8.908, -1.156], [0.0, -2.78, -1.156], [-4.557, -5.652, -0.616], [-3.038, -11.78, -0.616], [-1.519, -5.652, -0.616], [0.0, -11.78, -0.616], [-4.557, -9.376, 0.616], [-3.038, -3.248, 0.616], [-1.519, -9.376, 0.616], [0.0, -3.248, 0.616], [-4.557, -6.119, 1.156], [-3.038, -12.247, 1.156], [-1.519, -6.119, 1.156], [0.0, -12.247, 1.156], [-4.557, -0.985, 1.445], [-3.038, -7.113, 1.445], [-1.519, -0.985, 1.445], [0.0, -7.113, 1.445], [-4.557, -2.894, 1.775], [-3.038, -9.022, 1.775], [-1.519, -2.894, 1.775], [0.0, -9.022, 1.775], [-4.557, -4.785, 2.462], [-3.038, -10.913, 2.462], [-1.519, -4.785, 2.462], [0.0, -10.913, 2.462], [-4.557, -8.857, 3.178], [-3.038, -2.729, 3.178], [-1.519, -8.857, 3.178], [0.0, -2.729, 3.178], [-4.557, -10.747, 3.866], [-3.038, -4.619, 3.866], [-1.519, -10.747, 3.866], [0.0, -4.619, 3.866], [-4.557, -0.401, 4.196], [-3.038, -6.529, 4.196], [-1.519, -0.401, 4.196], [0.0, -6.529, 4.196], [-4.557, -7.522, 4.484], [-3.038, -1.394, 4.484], [-1.519, -7.522, 4.484], [0.0, -1.394, 4.484], [-4.557, -4.247, 5.03], [-3.042, -10.378, 5.027], [-1.515, -4.239, 5.028], [0.002, -10.389, 5.034], [-4.548, -7.968, 6.28], [-3.043, -1.84, 6.279], [-1.51, -8.006, 6.246], [-0.016, -1.831, 6.282], [-3.046, -10.868, 6.777], [-0.002, -10.873, 6.792], [-1.506, -4.694, 6.794], [-4.547, -4.723, 6.793], [-3.02, -5.696, 7.092], [-4.559, -11.841, 7.135], [-1.529, -11.831, 7.144], [-6.071, -5.696, 7.13], [-3.023, -7.599, 7.397], [-6.072, -7.606, 7.406], [-4.574, -1.488, 7.428], [-1.529, -1.488, 7.449], [-6.051, -9.529, 8.097], [-4.591, -3.38, 8.092], [-3.03, -9.541, 8.102], [-1.523, -3.392, 8.142], [-1.518, -7.477, 8.728], [-3.049, -1.344, 8.858], [-0.018, -1.311, 8.895], [-4.533, -7.449, 8.891], [-1.489, -9.424, 9.401], [-4.512, -9.341, 9.464], [-0.034, -3.231, 9.482], [-3.168, -3.23, 9.548], [-3.145, -5.12, 9.848], [-4.513, -11.224, 9.917], [-1.423, -11.28, 9.935], [-0.068, -5.178, 9.968], [-1.619, -6.146, 10.042], [-2.968, -0.002, 10.157], [-5.996, -0.055, 10.345], [-4.61, -6.186, 10.347], [-0.004, -8.916, 10.584], [-2.944, -9.088, 10.682], [-1.619, -2.955, 10.707], [-4.673, -2.935, 10.706], [-2.535, -7.64, 11.722], [-0.077, -8.809, 12.393], [-1.329, -3.305, 12.454], [-5.168, -4.295, 12.421], [-3.275, -0.527, 12.537], [-5.652, -1.399, 12.55], [-4.979, -10.977, 12.718], [-4.528, -6.94, 12.892], [-1.84, -7.857, 14.089], [-2.666, -4.722, 14.115], [-0.313, -5.695, 14.08], [-1.986, -1.727, 14.294], [-4.323, -2.833, 14.187], [-4.111, -9.123, 14.168], [-0.338, -12.056, 14.297], [-2.637, -11.097, 14.397], [-5.698, -1.69, 15.971], [-5.566, -7.71, 15.764], [-5.0, -10.822, 16.079], [-4.945, -4.713, 15.971], [-1.192, -9.638, 15.873], [-1.243, -3.647, 15.936], [-3.394, -0.539, 16.077], [-3.25, -6.572, 15.798], [-0.358, -12.052, 17.719], [-0.253, -5.923, 17.667], [-4.273, -8.853, 17.636], [-4.259, -2.882, 17.71], [-2.62, -10.802, 17.641], [-2.609, -4.79, 17.708], [-1.888, -7.782, 17.572], [-1.919, -1.765, 17.718], [-5.671, -1.686, 19.439], [-5.674, -7.749, 19.469], [-4.947, -10.828, 19.34], [-4.936, -4.782, 19.438], [-1.217, -9.646, 19.393], [-1.195, -3.634, 19.461], [-3.334, -0.534, 19.425], [-3.273, -6.682, 19.449], [-0.252, -11.987, 21.12], [-0.238, -5.858, 21.286], [-4.224, -8.99, 21.12], [-4.244, -2.866, 21.168], [-2.626, -10.903, 21.077], [-2.631, -4.748, 21.216], [-1.914, -7.776, 21.283], [-1.886, -1.678, 21.195]]}, "structure_relaxed_in_r2scan": {"lattice_angstrom": [[-6.077, 0.0, 0.0], [0.0, -12.256, 0.0], [-1.134, 0.619, 37.226]], "species": ["Ge", "Ge", "Pd", "Ge", "Pd", "Ge", "Pd", "Pd", "Pd", "Ge", "Pd", "Pd", "Pd", "Ge", "Ge", "Ge", "Pd", "O", "O", "O", "O", "Ga", "Ga", "Ga", "Ga", "O", "O", "O", "O", "Ga", "Ga", "Ga", "Ga", "O", "O", "O", "O", "O", "O", "O", "O", "Ga", "Ga", "Ga", "Ga", "O", "O", "O", "O", "Ga", "Ga", "Ga", "Ga", "O", "O", "O", "O", "O", "O", "O", "O", "Ga", "Ga", "Ga", "Ga", "O", "O", "O", "O", "Ga", "Ga", "Ga", "Ga", "O", "O", "O", "O", "O", "O", "O", "O", "Ga", "Ga", "Ga", "Ga", "O", "O", "O", "O", "Ga", "Ga", "Ga", "Ga", "O", "O", "O", "O", "O", "O", "O", "O", "Ga", "Ga", "Ga", "Ga", "O", "O", "O", "O", "Ga", "Ga", "Ga", "Ga", "O", "O", "O", "O", "O", "O", "O", "O", "Ga", "Ga", "Ga", "Ga", "O", "O", "O", "O", "Ga", "Ga", "Ga", "Ga", "O", "O", "O", "O", "O", "O", "O", "O", "Ga", "Ga", "Ga", "Ga", "O", "O", "O", "O", "Ga", "Ga", "Ga", "Ga", "O", "O", "O", "O", "O", "O", "O", "O", "Ga", "Ga", "Ga", "Ga", "O", "O", "O", "O", "Ga", "Ga", "Ga", "Ga", "O", "O", "O", "O", "Ge", "Ge", "Ge", "Pd", "Ge", "Pd", "Pd", "Pd", "Pd", "Pd", "Ge", "Pd", "Ge", "Ge", "Ge", "Pd", "Pd", "Pd", "Pd", "Pd", "Ge", "Ge", "Ge", "Ge", "Ge", "Ge", "Ge", "Ge", "Pd", "Pd", "Pd", "Pd", "Pd", "Pd", "Pd", "Pd", "Ge", "Ge", "Ge", "Ge", "Ge", "Ge", "Ge", "Ge", "Pd", "Pd", "Pd", "Pd"], "cartesian_positions_angstrom": [[-2.268, -7.121, -14.346], [-0.065, -10.371, -14.352], [-4.506, -8.459, -14.424], [-0.113, -4.029, -14.297], [-4.422, -2.191, -14.438], [-2.1, -1.101, -14.325], [-3.844, -11.539, -14.284], [-4.008, -5.184, -14.2], [-1.632, -5.206, -12.83], [-3.031, -9.766, -12.762], [-0.821, -8.524, -12.754], [-1.336, -11.568, -12.686], [-0.601, -2.251, -12.646], [-2.977, -3.112, -12.62], [-5.147, -0.389, -12.403], [-5.608, -6.436, -12.336], [-3.403, -7.5, -11.961], [-4.62, -12.148, -10.741], [-1.548, -12.148, -10.621], [-3.007, -5.902, -10.61], [-5.97, -5.946, -10.616], [-1.538, -8.833, -10.261], [-0.047, -2.732, -10.24], [-3.067, -2.796, -10.156], [-4.541, -8.829, -10.157], [-6.07, -9.842, -9.966], [-3.042, -9.912, -9.917], [-4.617, -3.718, -9.768], [-1.527, -3.755, -9.746], [-3.045, -11.821, -9.544], [-0.062, -11.781, -9.503], [-1.498, -5.654, -9.471], [-4.496, -5.602, -9.418], [-3.067, -1.441, -8.842], [-1.505, -7.568, -8.851], [-0.011, -1.435, -8.821], [-4.548, -7.557, -8.78], [-4.569, -11.617, -8.169], [-1.526, -11.625, -8.081], [-0.003, -5.51, -8.073], [-3.03, -5.5, -8.038], [-4.574, -1.278, -7.451], [-1.519, -1.26, -7.426], [-6.068, -7.41, -7.421], [-3.037, -7.406, -7.407], [-6.071, -9.322, -7.116], [-3.04, -9.317, -7.11], [-4.561, -3.172, -7.052], [-1.522, -3.156, -7.042], [-4.554, -10.316, -6.817], [-1.518, -10.294, -6.792], [-0.007, -4.159, -6.791], [-3.038, -4.145, -6.766], [-4.558, -7.051, -6.249], [-3.053, -0.909, -6.267], [-1.514, -7.073, -6.264], [0.005, -0.896, -6.256], [-4.556, -10.757, -5.032], [-3.037, -4.646, -5.006], [-1.52, -10.756, -5.017], [-0.002, -4.641, -5.017], [-4.557, -7.505, -4.484], [-3.038, -1.377, -4.484], [-1.519, -7.505, -4.484], [0.0, -1.377, -4.484], [-4.557, -2.371, -4.196], [-3.038, -8.498, -4.196], [-1.519, -2.371, -4.196], [0.0, -8.498, -4.196], [-4.557, -4.28, -3.866], [-3.038, -10.408, -3.866], [-1.519, -4.28, -3.866], [0.0, -10.408, -3.866], [-4.557, -6.171, -3.178], [-3.038, -0.043, -3.178], [-1.519, -6.171, -3.178], [0.0, -0.043, -3.178], [-4.557, -10.242, -2.462], [-3.038, -4.115, -2.462], [-1.519, -10.242, -2.462], [0.0, -4.115, -2.462], [-4.557, -12.133, -1.775], [-3.038, -6.005, -1.775], [-1.519, -12.133, -1.775], [0.0, -6.005, -1.775], [-4.557, -1.787, -1.445], [-3.038, -7.915, -1.445], [-1.519, -1.787, -1.445], [0.0, -7.915, -1.445], [-4.557, -8.908, -1.156], [-3.038, -2.78, -1.156], [-1.519, -8.908, -1.156], [0.0, -2.78, -1.156], [-4.557, -5.652, -0.616], [-3.038, -11.78, -0.616], [-1.519, -5.652, -0.616], [0.0, -11.78, -0.616], [-4.557, -9.376, 0.616], [-3.038, -3.248, 0.616], [-1.519, -9.376, 0.616], [0.0, -3.248, 0.616], [-4.557, -6.119, 1.156], [-3.038, -12.247, 1.156], [-1.519, -6.119, 1.156], [0.0, -12.247, 1.156], [-4.557, -0.985, 1.445], [-3.038, -7.113, 1.445], [-1.519, -0.985, 1.445], [0.0, -7.113, 1.445], [-4.557, -2.894, 1.775], [-3.038, -9.022, 1.775], [-1.519, -2.894, 1.775], [0.0, -9.022, 1.775], [-4.557, -4.785, 2.462], [-3.038, -10.913, 2.462], [-1.519, -4.785, 2.462], [0.0, -10.913, 2.462], [-4.557, -8.857, 3.178], [-3.038, -2.729, 3.178], [-1.519, -8.857, 3.178], [0.0, -2.729, 3.178], [-4.557, -10.747, 3.866], [-3.038, -4.619, 3.866], [-1.519, -10.747, 3.866], [0.0, -4.619, 3.866], [-4.557, -0.401, 4.196], [-3.038, -6.529, 4.196], [-1.519, -0.401, 4.196], [0.0, -6.529, 4.196], [-4.557, -7.522, 4.484], [-3.038, -1.394, 4.484], [-1.519, -7.522, 4.484], [0.0, -1.394, 4.484], [-4.558, -4.261, 5.022], [-3.042, -10.396, 5.02], [-1.516, -4.255, 5.021], [0.001, -10.404, 5.026], [-4.55, -7.974, 6.265], [-3.044, -1.843, 6.271], [-1.51, -8.01, 6.234], [-0.015, -1.833, 6.272], [-3.048, -10.88, 6.782], [-0.006, -10.883, 6.795], [-1.509, -4.706, 6.798], [-4.548, -4.727, 6.798], [-3.024, -5.71, 7.062], [-4.562, -11.855, 7.11], [-1.531, -11.848, 7.112], [-6.071, -5.708, 7.096], [-3.026, -7.613, 7.402], [-6.07, -7.615, 7.412], [-4.575, -1.5, 7.442], [-1.529, -1.502, 7.46], [-6.049, -9.533, 8.082], [-4.592, -3.387, 8.089], [-3.03, -9.545, 8.087], [-1.52, -3.399, 8.129], [-1.518, -7.475, 8.707], [-3.048, -1.347, 8.848], [-0.016, -1.323, 8.884], [-4.538, -7.458, 8.864], [-1.489, -9.42, 9.395], [-4.519, -9.349, 9.47], [-0.043, -3.25, 9.492], [-3.17, -3.236, 9.559], [-3.145, -5.13, 9.806], [-4.5, -11.228, 9.897], [-1.416, -11.277, 9.893], [-0.07, -5.202, 9.932], [-1.624, -6.159, 10.055], [-2.951, -0.007, 10.18], [-5.99, -0.043, 10.339], [-4.606, -6.186, 10.344], [-0.014, -8.919, 10.582], [-2.95, -9.07, 10.652], [-1.62, -3.007, 10.7], [-4.678, -2.958, 10.7], [-2.576, -7.624, 11.713], [-0.135, -8.871, 12.402], [-1.299, -3.256, 12.466], [-5.152, -4.306, 12.463], [-3.251, -0.507, 12.537], [-5.614, -1.419, 12.504], [-4.968, -10.982, 12.717], [-4.582, -6.979, 12.894], [-1.847, -7.814, 14.05], [-2.635, -4.687, 14.15], [-0.335, -5.705, 14.05], [-1.964, -1.719, 14.29], [-4.297, -2.801, 14.214], [-4.099, -9.136, 14.157], [-0.34, -12.078, 14.252], [-2.614, -11.082, 14.365], [-5.687, -1.653, 16.002], [-5.562, -7.727, 15.741], [-5.009, -10.82, 16.048], [-4.947, -4.729, 15.926], [-1.206, -9.624, 15.852], [-1.213, -3.614, 15.957], [-3.374, -0.517, 16.074], [-3.23, -6.589, 15.805], [-0.337, -12.05, 17.695], [-0.227, -5.98, 17.621], [-4.284, -8.885, 17.613], [-4.254, -2.92, 17.687], [-2.592, -10.818, 17.637], [-2.585, -4.801, 17.68], [-1.915, -7.808, 17.615], [-1.934, -1.743, 17.741], [-5.636, -1.678, 19.377], [-5.643, -7.754, 19.471], [-4.965, -10.804, 19.316], [-4.963, -4.783, 19.406], [-1.227, -9.629, 19.406], [-1.199, -3.608, 19.431], [-3.334, -0.468, 19.401], [-3.271, -6.653, 19.435], [-0.25, -12.004, 21.092], [-0.267, -5.882, 21.247], [-4.255, -9.031, 21.14], [-4.261, -2.871, 21.128], [-2.61, -10.895, 21.079], [-2.62, -4.741, 21.166], [-1.946, -7.803, 21.263], [-1.894, -1.692, 21.1]]}}], "notes_on_the_results": {"notes": ["the valence edge is the highest level on the k-mesh, without spin–orbit coupling, so the gap and the hole barrier may be a little over this method's converged values"]}, "run_times": ["structure search with the learned potential PET-MAD, 2 runs (224 to 225 atoms): 645 to 1,230 s each on 16 vCPUs (AMD EPYC, Intel Xeon).", "r²SCAN relaxation, 2 runs (224 to 225 atoms): 654 to 809 s each on 16 vCPUs (AMD EPYC, Intel Xeon).", "r²SCAN single point (224 atoms): 1,032 s on 16 vCPUs (AMD EPYC).", "r²SCAN single point (225 atoms): 328 s on 16 vCPUs (AMD EPYC)."]}